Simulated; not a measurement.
{"formula": "ZnS", "space_group": "P3m1", "property": "Bader charges", "method": {"name": "r²SCAN, with Bader's analysis of the density", "program": "our DFT code", "known_error": "In our tests on over 100 crystals, our DFT code's and VASP's mean charges of an element differed by 0.01 e in the median, and by about 0.3 e at most, in perchlorates, where our DFT code's match a calculation with all the electrons."}, "notes": ["A Bader charge is not an oxidation state: in a salt it's usually smaller, and in an alloy it also counts how the atoms share the space.", "Our own script averages the atoms' charges, and gives any maximum of the density on a bond between two like atoms of a non-metal or metalloid to those atoms.", "The remaining notes are on the crystal's structure and ground state.", "The gap in r²SCAN is typically 20 to 30% too narrow, by our tests."], "values": {"mean_charges_e": {"Zn": 0.97, "S": -0.97}, "mean_basin_volumes_Å3": {"Zn": 13.1, "S": 26.0}}, "structure": {"cell": {"a": 3.81, "c": 74.733}, "sites": [["Zn", "1a", 0, 0, 0], ["Zn", "1a", 0, 0, 0.0834], ["Zn", "1a", 0, 0, 0.1668], ["Zn", "1a", 0, 0, 0.2917], ["Zn", "1a", 0, 0, 0.4584], ["Zn", "1a", 0, 0, 0.5833], ["Zn", "1a", 0, 0, 0.7084], ["Zn", "1a", 0, 0, 0.8333], ["Zn", "1b", "1/3", "2/3", 0.0417], ["Zn", "1b", "1/3", "2/3", 0.2084], ["Zn", "1b", "1/3", "2/3", 0.3333], ["Zn", "1b", "1/3", "2/3", 0.4167], ["Zn", "1b", "1/3", "2/3", 0.5416], ["Zn", "1b", "1/3", "2/3", 0.6251], ["Zn", "1b", "1/3", "2/3", 0.7917], ["Zn", "1b", "1/3", "2/3", 0.9167], ["Zn", "1c", "2/3", "1/3", 0.1251], ["Zn", "1c", "2/3", "1/3", 0.2501], ["Zn", "1c", "2/3", "1/3", 0.375], ["Zn", "1c", "2/3", "1/3", 0.5], ["Zn", "1c", "2/3", "1/3", 0.6667], ["Zn", "1c", "2/3", "1/3", 0.7501], ["Zn", "1c", "2/3", "1/3", 0.875], ["Zn", "1c", "2/3", "1/3", 0.9584], ["S", "1a", 0, 0, 0.0312], ["S", "1a", 0, 0, 0.1146], ["S", "1a", 0, 0, 0.198], ["S", "1a", 0, 0, 0.3229], ["S", "1a", 0, 0, 0.4896], ["S", "1a", 0, 0, 0.6146], ["S", "1a", 0, 0, 0.7397], ["S", "1a", 0, 0, 0.8646], ["S", "1b", "1/3", "2/3", 0.073], ["S", "1b", "1/3", "2/3", 0.2396], ["S", "1b", "1/3", "2/3", 0.3645], ["S", "1b", "1/3", "2/3", 0.448], ["S", "1b", "1/3", "2/3", 0.5729], ["S", "1b", "1/3", "2/3", 0.6563], ["S", "1b", "1/3", "2/3", 0.8229], ["S", "1b", "1/3", "2/3", 0.948], ["S", "1c", "2/3", "1/3", 0.1564], ["S", "1c", "2/3", "1/3", 0.2813], ["S", "1c", "2/3", "1/3", 0.4063], ["S", "1c", "2/3", "1/3", 0.5312], ["S", "1c", "2/3", "1/3", 0.6979], ["S", "1c", "2/3", "1/3", 0.7813], ["S", "1c", "2/3", "1/3", 0.9062], ["S", "1c", "2/3", "1/3", 0.9896]], "relaxed_in": "r²SCAN", "starting_structure": "a calculated one from the Materials Project"}, "ground_state": {"method": "r²SCAN", "program": "our DFT code", "energy_above_hull_meV_per_atom": 0, "magnetic_order": "none"}, "run_times": {"this_property": ["Our DFT code, r²SCAN single point with Bader charges (48 atoms, 100 k-points): 92 s on 16 vCPUs (Intel Xeon)."]}}